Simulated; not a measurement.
{"formula": "K8HBr3Cl4", "space_group": "R-3m", "property": "refractive index and optical absorption", "method": {"name": "r²SCAN+rVV10 by independent particles, moved to HSE06's gap, without excitons, local fields, phonons or spin–orbit coupling", "program": "dft", "known_error": "In our tests on 54 crystals with direct gaps over 1.2 eV, it missed the refractive index measured below the gap by 3% on average, while Abbe numbers were about a quarter too high, and absorption near the edge was often only half the measured."}, "notes": ["The onsets rest on HSE06's gap, which is too narrow in such halides, and leave out excitons, which lower a real edge and so take back part of that error. In our tests on five, that gap lay from 1.5 eV under the measured edge of absorption to 0.3 above it.", "The remaining notes are on the crystal's structure and ground state.", "The gap in r²SCAN+rVV10 is typically 20 to 30% too narrow, by our tests."], "values": {"refractive_index_at_long_wavelengths": 1.58, "electronic_permittivity": 2.49, "refractive_index_at_589_nm": 1.6, "birefringence_at_long_wavelengths": 0.0, "birefringence_at_589_nm": 0.0, "abbe_number": 36, "onset_of_direct_absorption_at_1_per_μm_eV": 4.89, "onset_above_band_gap_eV": 0.26, "onset_of_direct_absorption_at_10_per_μm_eV": 5.11, "direct_absorption_at_589_nm_per_μm": 0, "efficiency_of_an_ideal_solar_cell_0.5_μm_thick_by_direct_absorption_percent": 0.0}, "structure": {"cell": {"a": 8.938, "c": 21.878}, "sites": [["K", "6c", 0, 0, 0.2457], ["K", "18h", 0.1607, 0.8393, 0.0844], ["H", "3a", 0, 0, 0], ["Br", "9e", 0.5, 0, 0], ["Cl", "3b", 0, 0, 0.5], ["Cl", "9d", 0.5, 0, 0.5]], "relaxed_in": "r²SCAN+rVV10", "starting_structure": "a calculated one from the Alexandria database"}, "ground_state": {"method": "r²SCAN+rVV10", "program": "dft", "energy_above_hull_meV_per_atom": 18, "magnetic_order": "none"}, "notes_on_the_results": {"notes": ["Every transition is moved up by 0.59 eV, which makes the least direct gap 4.76 eV, as in HSE06. The band gap in HSE06 is 4.63 eV, and without phonons nothing is absorbed between the two. The calculated cell is nearly 4 copies of a smaller one, whose bands it folds together, so the least direct gap here may be an indirect gap of that smaller cell.", "The transition across r²SCAN+rVV10's least direct gap, at Γ in this cell's folded zone, is forbidden or nearly so: its Kane energy 2|p|²/m is under 0.01 eV. The first transition at that point whose mean Kane energy is 1 eV or more lies 1.56 eV higher.", "Up to 12 eV, the mean ε₂, smoothed by 0.1 eV, has peaks of 0.75 at 5.2 eV, 0.77 at 5.8 eV, 3.3 at 8.4 eV and 3.5 at 11.1 eV."]}, "run_times": {"this_property": ["HSE06 single point with band energies (16 atoms, 16 k-points, bands at 3 k-points): 14 s on 16 vCPUs (AMD EPYC).", "r²SCAN+rVV10 single point with independent-particle optics (16 atoms, 50 k-points, 149 bands, k·p interpolation between the k-points): 92 s on 4 vCPUs (Intel Xeon).", "r²SCAN+rVV10 single point with independent-particle optics (16 atoms, 50 k-points, 1 k-point for the optics, 42 empty bands): 42 s on 4 vCPUs (Intel Xeon).", "Together these used 13 vCPU-minutes."]}}